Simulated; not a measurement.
{"formula": "HfCo2Si2", "space_group": "I4/mmm", "property": "vacancy", "of": {"defect": "Hf vacancy", "charge": 0}, "method": {"name": "r²SCAN supercell, relaxed in a fixed cell", "program": "dft", "known_error": "In 25 pure metals the vacancy's energy was 0.3 eV from the measured one on average and up to 1.1 eV off; no alloy or metallic compound was checked, and of magnetic compounds only two oxides, whose O vacancies were 0.3 and 0.9 eV too high."}, "notes": ["It is in a supercell of 60 atoms that repeats every 9.5 Å.", "In the compound the chemical potential of Hf is at most its element's, and wherever it is lower, the vacancy costs less by as much.", "The values leave out spin–orbit coupling."], "structure": {"cell": {"a": 3.7, "c": 9.545}, "sites": [["Hf", "2a", 0, 0, 0], ["Co", "4d", 0, 0.5, 0.25], ["Si", "4e", 0, 0, 0.3782]], "relaxed_in": "r²SCAN", "starting_structure": "a calculated one from the Materials Project"}, "values": {"formation_energy_with_its_atom_put_in_its_element_eV": 3.98, "the_same_with_no_atom_moved_eV": 4.15, "element_as": "hcp Hf (space group P6_3/mmc)", "change_of_net_moment_muB": 0.0}, "ground_state": {"method": "r²SCAN", "program": "dft", "energy_above_hull_meV_per_atom": 0, "magnetic_order": "none"}, "notes_on_the_results": {"notes": ["Relaxing moves the nearest atoms: 8 Si by 0.05 Å inwards; 8 Co by 0.04 Å outwards.", "A learned potential (PET-OMat) gave DFT its first guess, and found no other low minimum by pushing the atoms around this vacancy."]}, "run_times": {"this_property": ["The learned potential PET-OMat, relaxations of a supercell with a vacancy (59 atoms, 1 defect position): 29 s on 16 vCPUs (Intel Xeon).", "r²SCAN relaxation in a fixed cell, 2 runs (3×3×3 k-mesh, 4 steps): 27 s (59 atoms) and 56 s (60 atoms) on 16 vCPUs (Intel Xeon).", "r²SCAN single point, 5 runs: from 21 s (59 atoms, 3×3×3 k-mesh) to 81 s (59 atoms, 180 k-points) on 16 vCPUs (Intel Xeon), summing to 4.2 min.", "r²SCAN single point (5 atoms, 324 k-points): 9 s on 4 vCPUs (Intel Xeon).", "Together these used 98 vCPU-minutes.", "Its runs, timed or not, include those on the perfect crystal, but not any shared ones behind its element's energy."]}}